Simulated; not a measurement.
{"material": "amorphous SiO₂/largely crystalline HfO₂ with an oxide layer of 75% Tl and 25% Sc", "family": "dipole layers between amorphous silica and largely crystalline hafnia", "design": {"dopant": "Sc", "codopant": "Tl", "share": 75}, "added_cations_1e14_per_cm2": {"Sc": 1.81, "Tl": 5.44}, "method": "Learned potentials made this structure. NEP89 quenched the two films, and PET-MAD relaxed them, and then, with every mass set to 25 u, melted the middle of the stack at 5000 K, held it at 3200 K for 4.5 ps, cooled it to 1400 K in 9 ps and then to 100 K, and relaxed it. r²SCAN at 500 eV (PAW, Γ point, dipole correction) then relaxed it for up to 12 steps, towards 0.12 eV/Å. Atoms tagged 0 stayed where the potentials put them, and those tagged 2 moved as one body. The undoped stacks' and crystalline oxides' values were calculated beforehand in the DFT code, with the same PAW files. A threshold shift is the vacuum step of a blank, which is the same stack with a layer of HfO₂, less this stack's.", "check_against_measurements": "This method missed its check: for six elements, differences between mean shifts were 0.32 V off, where 0.25 was allowed and predicting no change gives 0.44. That supports a large change's direction, and not its size. The other quantities are unchecked. Measured with Sc alone, in other stacks: −0.05 V for a whole film of its oxide, with fixed charge taken out (Adachi et al., ECS Transactions 11(4), 157, 2007). No measured shift was compared for Tl.", "limits": "There is no silicon channel, gate metal or fixed charge, and the layer was put at the interface by hand. The potentials have no explicit long-range electrostatics. PET-MAD's energies favour large dipoles more than r²SCAN's do, so it probably exaggerates differences between layers. The slab's free faces can set its gap. The melt's height is fixed by an assumed volume for each oxide, which the added thickness mostly repeats.", "note": "This is one small glass. Its step scatters from glass to glass by 0.6 to 1.2 V, depending on the layer, so only the mean of many is a prediction. A state's shares are as the DFT code divides it among the atoms, and another division would give other shares.", "zero_of_the_shifts": "The blank only adds HfO₂ to HfO₂, which should shift nothing, yet its vacuum step lies 0.26 ± 0.05 V from that of the stack with no layer, for an unknown cause. So the zero of these shifts is unsure by about that much, and those from the blank were mostly more negative than the measured ones.", "threshold_shift_of_all_cells_V": {"mean": -1.043, "standard_error": 0.072, "cells": 125, "mean_from_the_stack_with_no_layer": -0.776}, "r2SCAN": {"vacuum_step_hafnia_less_silica_eV": 0.247, "slab_gap_eV": 2.739, "highest_filled_state_shares": {"Si": 0.0, "O": 0.86, "Hf": 0.04, "Sc": 0.0, "Tl": 0.1}, "lowest_empty_state_shares": {"Si": 0.01, "O": 0.27, "Hf": 0.01, "Sc": 0.02, "Tl": 0.68}, "threshold_shift_V": -1.098, "largest_force_left_eV_per_angstrom": 0.09, "dopants": {"Sc": {"effective_coordination_number": 5.19, "oxygen_bond_angstrom": 2.122, "share_of_its_oxygens_on_Si": 0.0, "share_of_its_oxygens_on_Hf": 1.0}, "Tl": {"effective_coordination_number": 2.02, "oxygen_bond_angstrom": 2.459, "share_of_its_oxygens_on_Si": 0.3, "share_of_its_oxygens_on_Hf": 0.8}}, "Si_O_Si_bridges": 46, "oxygens_on_one_Si": 4, "O_O_bonds": 0}, "structure_from_the_learned_potentials": {"cell_angstrom": [10.5, 10.5, 29.0], "elements": "Si O Si O O O O O O Si O O O O Si Si O Si O Si O O O O Si O Si Si O O Si O O Si Si Si O O O Si O Si O O O Si Si Si Si O O O O O O O O O O O Si Si O O Si O O Si O O O O O O O Hf Hf O O Hf O O O Hf O O Hf O Hf O O Hf O Hf O O Hf Hf O O Hf O O Hf O O O O Hf Hf Hf O O O O O Hf O Hf O O O O O O O O Hf Hf O O O Hf Hf Hf O O O O O O Hf Hf O Sc O Tl O Tl O Tl Tl O Tl Sc Tl O O", "tags": "00010100001101010001111001111001111101100101001000011001000111011110001111212111112121212121211111221211212122221112212222211211122122121222122211111111111111", "positions_angstrom": [[9.522, 5.212, 6.415], [1.116, 10.161, 7.626], [8.882, 2.516, 6.408], [9.246, 10.494, 10.634], [2.77, 6.05, 5.583], [5.533, 2.307, 13.464], [8.828, 3.955, 5.631], [6.67, 3.954, 8.981], [2.35, 8.626, 5.701], [1.227, 9.735, 6.036], [10.075, 8.657, 12.344], [9.37, 5.984, 12.408], [7.623, 1.512, 6.141], [4.398, 8.316, 10.04], [9.323, 7.994, 6.355], [3.519, 4.419, 9.109], [2.025, 3.406, 5.32], [4.542, 7.228, 8.866], [2.175, 1.933, 7.371], [2.729, 0.577, 11.115], [8.129, 2.407, 12.888], [0.822, 1.93, 9.561], [2.488, 2.143, 11.536], [5.944, 7.46, 8.047], [6.15, 8.318, 6.667], [4.139, 10.439, 11.616], [9.41, 7.45, 13.187], [9.972, 7.64, 9.425], [2.809, 0.345, 9.512], [8.635, 5.38, 7.783], [1.447, 2.0, 5.914], [6.53, 9.868, 10.268], [6.363, 2.012, 10.936], [6.628, 8.993, 13.488], [9.863, 5.118, 11.121], [1.424, 3.034, 10.648], [1.71, 0.561, 5.193], [4.355, 3.104, 9.532], [5.618, 8.436, 12.326], [3.375, 7.465, 6.151], [9.518, 6.581, 5.573], [6.742, 1.702, 12.555], [7.717, 8.217, 6.247], [4.373, 5.748, 9.493], [3.365, 7.484, 7.776], [2.111, 4.739, 6.296], [0.055, 9.625, 11.171], [8.258, 4.146, 8.758], [6.875, 0.624, 7.308], [3.033, 4.495, 7.592], [9.944, 7.774, 7.861], [6.904, 0.062, 13.023], [0.343, 3.868, 11.554], [5.924, 9.937, 6.76], [8.842, 2.826, 8.006], [8.479, 8.205, 9.832], [4.935, 7.755, 5.696], [0.576, 4.932, 6.795], [10.242, 9.147, 5.667], [0.573, 8.714, 9.95], [8.057, 9.792, 9.696], [5.891, 2.611, 9.497], [5.98, 1.523, 8.3], [10.419, 6.228, 10.063], [5.197, 9.295, 11.028], [8.714, 4.364, 10.287], [7.887, 7.949, 13.446], [1.67, 0.915, 8.523], [10.326, 1.927, 6.036], [8.086, 10.448, 8.153], [2.177, 4.289, 9.982], [1.358, 10.412, 11.73], [3.292, 1.192, 18.145], [5.279, 6.115, 16.336], [1.453, 4.691, 23.802], [10.028, 7.437, 16.505], [8.458, 6.136, 22.272], [8.444, 3.64, 19.887], [8.492, 8.827, 16.525], [10.305, 7.89, 19.739], [10.108, 3.924, 17.956], [1.445, 1.183, 20.108], [6.701, 2.301, 21.796], [10.176, 2.43, 19.564], [1.446, 2.248, 23.74], [5.999, 8.816, 14.947], [3.201, 3.544, 23.379], [1.472, 6.414, 20.089], [6.703, 3.55, 23.383], [6.756, 3.93, 17.963], [4.956, 9.942, 23.799], [3.192, 2.606, 19.59], [10.2, 7.543, 21.782], [3.207, 7.838, 19.697], [8.414, 1.131, 20.072], [3.203, 4.019, 17.977], [6.79, 7.532, 16.464], [4.89, 10.376, 18.576], [6.706, 10.27, 21.986], [8.458, 9.948, 23.797], [6.728, 2.486, 19.627], [3.206, 5.014, 21.987], [6.781, 6.47, 18.311], [6.691, 7.842, 19.756], [10.202, 10.27, 21.975], [1.408, 3.648, 19.75], [3.2, 2.293, 21.791], [8.408, 6.148, 16.395], [4.956, 0.885, 22.277], [10.206, 8.797, 23.365], [1.453, 0.882, 22.264], [10.194, 2.297, 21.785], [3.266, 9.191, 18.114], [10.173, 0.991, 18.092], [8.408, 6.393, 20.201], [8.454, 2.255, 23.748], [4.956, 6.133, 22.276], [10.1, 6.441, 18.359], [3.207, 8.796, 23.369], [6.716, 7.549, 21.79], [3.209, 7.542, 21.786], [3.208, 10.266, 21.978], [4.95, 4.694, 23.807], [3.195, 6.495, 18.182], [6.244, 8.906, 17.898], [1.455, 7.5, 23.735], [5.001, 1.164, 20.146], [1.488, 5.186, 18.356], [8.451, 5.142, 18.523], [8.465, 7.505, 23.747], [6.705, 5.021, 21.993], [4.96, 8.994, 20.076], [8.454, 0.889, 22.27], [1.455, 6.128, 22.268], [4.911, 5.223, 18.284], [4.948, 2.251, 23.753], [4.985, 3.665, 19.742], [4.961, 7.501, 23.745], [8.455, 4.699, 23.804], [10.204, 5.015, 21.983], [4.948, 6.414, 20.067], [6.711, 8.798, 23.375], [10.201, 3.545, 23.375], [1.456, 9.942, 23.79], [1.539, 10.374, 18.537], [1.499, 8.984, 20.05], [3.171, 7.454, 15.802], [0.266, 8.834, 17.837], [10.48, 4.272, 15.286], [6.66, 1.061, 18.047], [5.929, 4.771, 13.246], [7.352, 2.628, 16.081], [10.274, 7.318, 14.502], [4.285, 0.787, 14.838], [8.497, 10.316, 18.169], [9.719, 1.128, 13.924], [8.488, 8.899, 19.58], [1.117, 5.921, 16.431]]}, "structure_after_r2SCAN": {"cell_angstrom": [10.5, 10.5, 29.0], "elements": "Si O Si O O O O O O Si O O O O Si Si O Si O Si O O O O Si O Si Si O O Si O O Si Si Si O O O Si O Si O O O Si Si Si Si O O O O O O O O O O O Si Si O O Si O O Si O O O O O O O Hf Hf O O Hf O O O Hf O O Hf O Hf O O Hf O Hf O O Hf Hf O O Hf O O Hf O O O O Hf Hf Hf O O O O O Hf O Hf O O O O O O O O Hf Hf O O O Hf Hf Hf O O O O O O Hf Hf O Sc O Tl O Tl O Tl Tl O Tl Sc Tl O O", "tags": "00010100001101010001111001111001111101100101001000011001000111011110001111212111112121212121211111221211212122221112212222211211122122121222122211111111111111", "positions_angstrom": [[9.522, 5.212, 6.415], [1.116, 10.161, 7.626], [8.882, 2.516, 6.408], [9.246, 10.508, 10.632], [2.77, 6.05, 5.583], [5.458, 2.229, 13.443], [8.828, 3.955, 5.631], [6.67, 3.954, 8.981], [2.35, 8.626, 5.701], [1.227, 9.735, 6.036], [10.101, 8.636, 12.306], [9.374, 6.005, 12.423], [7.623, 1.512, 6.141], [4.418, 8.3, 10.058], [9.323, 7.994, 6.355], [3.516, 4.42, 9.11], [2.025, 3.406, 5.32], [4.542, 7.228, 8.866], [2.175, 1.933, 7.371], [2.738, 0.588, 11.11], [7.988, 2.643, 12.858], [0.817, 1.938, 9.547], [2.482, 2.153, 11.522], [5.944, 7.46, 8.047], [6.15, 8.318, 6.667], [4.148, 10.449, 11.593], [9.435, 7.48, 13.206], [9.975, 7.661, 9.432], [2.814, 0.357, 9.503], [8.635, 5.38, 7.783], [1.447, 2.0, 5.914], [6.522, 9.872, 10.234], [6.345, 2.002, 10.912], [6.704, 9.095, 13.478], [9.863, 5.142, 11.132], [1.418, 3.041, 10.641], [1.71, 0.561, 5.193], [4.345, 3.1, 9.503], [5.664, 8.513, 12.353], [3.375, 7.465, 6.151], [9.518, 6.581, 5.573], [6.698, 1.743, 12.538], [7.717, 8.217, 6.247], [4.372, 5.747, 9.478], [3.365, 7.484, 7.776], [2.111, 4.739, 6.296], [0.061, 9.64, 11.169], [8.258, 4.146, 8.758], [6.875, 0.624, 7.308], [3.033, 4.495, 7.592], [9.944, 7.774, 7.861], [7.044, 0.129, 12.941], [0.335, 3.873, 11.548], [5.924, 9.937, 6.76], [8.842, 2.826, 8.006], [8.479, 8.217, 9.824], [4.935, 7.755, 5.696], [0.576, 4.932, 6.795], [10.242, 9.147, 5.667], [0.571, 8.749, 9.927], [8.058, 9.803, 9.702], [5.882, 2.616, 9.491], [5.98, 1.523, 8.3], [10.423, 6.252, 10.073], [5.21, 9.305, 11.031], [8.73, 4.385, 10.275], [7.918, 7.998, 13.459], [1.67, 0.915, 8.523], [10.326, 1.927, 6.036], [8.086, 10.448, 8.153], [2.167, 4.297, 9.972], [1.371, 10.419, 11.714], [3.37, 1.417, 18.175], [5.33, 6.353, 16.381], [1.525, 4.932, 23.83], [10.102, 7.621, 16.531], [8.53, 6.377, 22.3], [8.514, 3.87, 19.922], [8.569, 9.002, 16.549], [10.39, 8.115, 19.767], [10.178, 4.125, 17.985], [1.518, 1.42, 20.122], [6.773, 2.542, 21.824], [10.251, 2.646, 19.6], [1.518, 2.489, 23.768], [6.085, 9.024, 14.95], [3.274, 3.785, 23.407], [1.54, 6.656, 20.116], [6.775, 3.792, 23.411], [6.831, 4.132, 17.985], [5.028, 10.183, 23.827], [3.265, 2.824, 19.625], [10.272, 7.784, 21.81], [3.279, 8.073, 19.731], [8.49, 1.355, 20.088], [3.274, 4.24, 18.028], [6.863, 7.736, 16.501], [4.96, 10.592, 18.612], [6.778, 10.511, 22.014], [8.531, 10.189, 23.825], [6.798, 2.716, 19.675], [3.278, 5.256, 22.015], [6.858, 6.685, 18.344], [6.765, 8.066, 19.79], [10.274, 10.511, 22.003], [1.475, 3.884, 19.792], [3.273, 2.534, 21.819], [8.472, 6.334, 16.425], [5.028, 1.126, 22.305], [10.278, 9.038, 23.393], [1.526, 1.123, 22.292], [10.266, 2.538, 21.813], [3.349, 9.406, 18.139], [10.246, 1.205, 18.119], [8.476, 6.623, 20.224], [8.526, 2.496, 23.776], [5.028, 6.374, 22.304], [10.166, 6.656, 18.384], [3.279, 9.037, 23.397], [6.788, 7.79, 21.818], [3.281, 7.783, 21.814], [3.28, 10.507, 22.006], [5.022, 4.935, 23.835], [3.257, 6.715, 18.216], [6.311, 9.121, 17.92], [1.527, 7.741, 23.763], [5.072, 1.404, 20.166], [1.565, 5.405, 18.415], [8.516, 5.363, 18.565], [8.537, 7.746, 23.775], [6.777, 5.262, 22.021], [5.034, 9.232, 20.112], [8.526, 1.13, 22.298], [1.527, 6.369, 22.296], [4.975, 5.452, 18.332], [5.021, 2.492, 23.781], [5.064, 3.905, 19.775], [5.033, 7.742, 23.773], [8.527, 4.94, 23.832], [10.276, 5.256, 22.011], [5.025, 6.655, 20.088], [6.783, 9.039, 23.403], [10.273, 3.786, 23.403], [1.529, 10.183, 23.818], [1.615, 10.592, 18.548], [1.569, 9.225, 20.074], [3.247, 7.607, 15.831], [0.362, 9.032, 17.837], [10.505, 4.401, 15.468], [6.744, 1.273, 18.081], [6.474, 4.658, 13.562], [7.383, 2.713, 16.216], [10.306, 7.38, 14.514], [4.237, 0.756, 14.838], [8.579, 10.533, 18.214], [9.782, 1.544, 13.784], [8.57, 9.116, 19.599], [1.184, 6.078, 16.464]]}, "run_times": ["melt and quench of 2 cells with the learned potential PET-MAD, 64 runs (158 atoms): 2,250 to 5,019 s each on 4 vCPUs (AMD EPYC, Intel Xeon).", "r²SCAN relaxation, 125 runs (158 atoms): 89 to 966 s each on 16 vCPUs (AMD EPYC, Intel Xeon).", "HSE06 single point, 4 runs (158 atoms): 521 to 695 s each on 16 vCPUs (AMD EPYC, Intel Xeon)."]}